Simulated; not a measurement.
{"formula": "K3Sc2SbTe6", "space_group": "C2/m", "property": "relaxed structure and formation energy", "method": {"name": "r²SCAN+rVV10", "program": "dft"}, "notes": ["A learned potential took the relaxation's first steps, and DFT finished it. No distortion of lower symmetry was looked for, except any that an order of spins or orbitals brings, so the crystal may be unstable against one.", "The values with spin–orbit coupling rest on a further run, with no atom moved. All the others leave it out.", "The hull is built from a list of measured and predicted phases of these elements, in the same method. Most of those were relaxed by a learned potential and then loosely by DFT, which in a few left the potential's cell as it was.", "In our tests the cohesive energies of 22 transition metals missed by 0.4 eV per atom on average, and a compound carries its elements' errors in proportion.", "A label such as K1 counts that element's sites, in the structure's order.", "The formation energy is relative to bcc K, hcp Sc (ferromagnetic in r²SCAN+rVV10, unlike the real metal; the moments lower that metal by about 40 meV per Sc atom), rhombohedral Sb and trigonal Te.", "Our list of phases has no other structure of this formula, so none was compared.", "The gap in r²SCAN+rVV10 is typically 20 to 30% too narrow, by our tests.", "With spin–orbit coupling a gap in r²SCAN+rVV10 is usually too narrow, so it needn't be nearer the real one than the gap without."], "values": {"formation_energy_eV_per_atom": -1.195, "energy_above_hull_meV_per_atom": 1, "cohesive_energy_eV_per_atom": 3.61, "band_gap_eV": 1.68, "gap_is_direct": false, "least_direct_gap_eV": 1.81, "density_g_per_cm3": 4.59, "volume_Å3_per_atom": 33.02, "magnetic_order": "none", "formation_energy_with_spin_orbit_eV_per_atom": -1.185, "band_gap_with_spin_orbit_eV": 1.58, "least_direct_gap_with_spin_orbit_eV": 1.68, "dimensions_of_bonding": 3, "is_polar": false, "nearest_neighbours_Å": {"Sc–Te": 2.96, "Sb–Te": 3.05, "K–Te": 3.43}, "neighbours": {"K1": "6 Te (2 at 3.43 and 4 at 3.50 Å) [KTe₆ octahedron, angles 77 to 103°]", "K2": "6 Te (2 at 3.45, 2 at 3.48 and 2 at 3.50 Å) [KTe₆ octahedron, angles 76 to 104°]", "Sc": "6 Te (4 at 2.96 and 2 at 2.97 Å) [ScTe₆ octahedron, angles 85 to 93°]", "Sb": "6 Te at 3.05 Å [SbTe₆ octahedron, angles 86 to 94°]", "Te1": "2 Sc at 2.96 Å, 1 Sb at 3.05 Å and 3 K (1 at 3.43 and 2 at 3.48 Å)", "Te2": "2 Sc at 2.96 and 2.97 Å, 1 Sb at 3.05 Å and 3 K (1 at 3.45 and 2 at 3.50 Å)"}, "lowest_mixture_of_other_formulas": [{"formula": "KScTe2", "space_group": "R-3m", "share_of_atoms": 0.5, "formation_energy_eV_per_atom": -1.485, "structure_is_by_analogy": true}, {"formula": "K3ScSb2Te6", "space_group": "C2/m", "share_of_atoms": 0.5, "formation_energy_eV_per_atom": -0.906, "structure_is_from": "Alexandria"}], "energy_above_that_mixture_meV_per_atom": 1}, "structure": {"cell": {"a": 7.535, "b": 13.063, "c": 8.437, "beta": 107.38}, "sites": [["K", "2a", 0, 0, 0], ["K", "4g", 0, 0.3368, 0], ["Sc", "4h", 0, 0.1671, 0.5], ["Sb", "2d", 0, 0.5, 0.5], ["Te", "4i", 0.2242, 0, 0.7012], ["Te", "8j", 0.2388, 0.3287, 0.7024]], "relaxed_in": "r²SCAN+rVV10", "before_relaxation": {"source": "a calculated one from the Alexandria database", "space_group": "C2/m", "cell": {"a": 7.611, "b": 13.185, "c": 8.562, "beta": 107.26}, "sites": [["K", "2a", 0, 0, 0], ["K", "4g", 0, 0.3368, 0], ["Sc", "4h", 0, 0.1672, 0.5], ["Sb", "2d", 0, 0.5, 0.5], ["Te", "4i", 0.2225, 0, 0.6982], ["Te", "8j", 0.2382, 0.3284, 0.6993]]}}, "notes_on_the_results": {"notes": ["Through its 6 Te, Sc shares edges with 3 Sc and 3 Sb. Through its 6 Te, Sb shares edges with 6 Sc. That count leaves out K.", "The relaxed crystal is itself among the listed phases, one from Alexandria.", "No moments survive from a start with parallel spins.", "The band gap is indirect, from a point near k = (0.2, 0.01, −0.07) to the zone-boundary point k = (0, 1, 0). The least direct gap lies at a point near k = (0, 0.44, 0). Here k is in the reciprocal axes of the conventional cell."], "on_the_method": {"known_error": "On compounds with a large volume per atom in our tests, it missed measured formation enthalpies by 0.06 eV per atom and volumes by 1.7% on average. Its competing phases and elements may have used any of our builds. Put on one zero, their energies agreed within 0.13 meV per atom in nine of ten, but about one magnetic run in fifty ended in another state."}}, "run_times": {"relaxation_and_ground_state": ["The learned potential PET-MAD, first guess at the structure, which DFT may not use (12 atoms): 9 s on 4 vCPUs (AMD EPYC).", "r²SCAN+rVV10 single point, 2 runs (12 atoms, 3×3×3 k-mesh): 16 s and 27 s (spin-polarised) on 4 vCPUs (Intel Xeon).", "r²SCAN+rVV10 single point (12 atoms, 100 k-points): 7 s on 16 vCPUs (AMD EPYC).", "r²SCAN+rVV10 relaxation (12 atoms, 3×3×3 k-mesh, 4 steps): 11 s on 16 vCPUs (Intel Xeon).", "r²SCAN+rVV10 single point with band energies, 3 runs (12 atoms, 3×3×3 k-mesh): from 7 s (bands at 49 k-points) to 12 s (bands at 78 k-points) on 16 vCPUs (AMD EPYC), summing to 26 s.", "r²SCAN+rVV10 single point with band energies (12 atoms, 3×3×3 k-mesh, bands at 5 k-points): 19 s on 4 vCPUs (Intel Xeon).", "r²SCAN+rVV10+SOC single point with band energies, 2 runs (12 atoms, 3×3×3 k-mesh): 11 s (with a search for the band edges over many further k-points) and 12 s (bands at 13 k-points) on 16 vCPUs (AMD EPYC).", "Together these used 23 vCPU-minutes."]}}